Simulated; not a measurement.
{"formula": "MoNi4", "space_group": "I4/m", "property": "shifts of the vibrations at Γ with pressure", "method": {"name": "harmonic modes at Γ, from force constants by perturbation theory in r²SCAN, in cells with 2% less and more volume, with the shape and atoms relaxed", "program": "The DFT code, with our own scripts for the modes and their slopes", "known_error": "In our only test on a metal, Sb, the slope was nearly twice the measured one, while in 14 insulators without moments, half of 62 measured slopes, all under 10 cm⁻¹ per GPa, were met within 0.4."}, "notes": ["A Grüneisen parameter is −d ln ν/d ln V, and a slope is that times the frequency over the bulk modulus, both at zero pressure and 0 K.", "In our tests, two codes' Grüneisen parameters differed by up to 0.15 for lines above 170 cm⁻¹, and mostly by up to 0.4 for those from 90 to 150, and none under 90 was compared.", "The k-points can move a metal's low modes far: in our tests a denser mesh raised one by half in one metal, and made a large imaginary one real in another."], "caution": "Some of these results are doubtful; see the notes after them.", "structure": {"cell": {"a": 5.673, "c": 3.52}, "sites": [["Mo", "2a", 0, 0, 0], ["Ni", "8h", 0.1988, 0.4008, 0]], "relaxed_in": "r²SCAN", "starting_structure": "a measured one from the Crystallography Open Database"}, "values": {"highest_mode_slope_cm-1_per_GPa": 2.5, "highest_mode_gruneisen_parameter": 2.42, "least_gruneisen_parameter_of_modes_from_50_cm-1": 1.54, "modes": [{"frequency_cm-1": 204, "symmetry": "Eu", "allowed_in": "infrared", "gruneisen_parameter": 1.54, "slope_cm-1_per_GPa": 1.3, "kinetic_energy_and_motion": "Ni 53%, Mo 47%"}, {"frequency_cm-1": 206, "symmetry": "Au", "allowed_in": "infrared", "gruneisen_parameter": 2.12, "slope_cm-1_per_GPa": 1.8, "kinetic_energy_and_motion": "Mo 71%, Ni 29%"}, {"frequency_cm-1": 214, "symmetry": "Ag", "allowed_in": "Raman", "gruneisen_parameter": 1.66, "slope_cm-1_per_GPa": 1.4, "kinetic_energy_and_motion": "Ni 100%"}, {"frequency_cm-1": 215, "symmetry": "Bg", "allowed_in": "Raman", "gruneisen_parameter": 2.06, "slope_cm-1_per_GPa": 1.8, "kinetic_energy_and_motion": "Ni 100%"}, {"frequency_cm-1": 220, "symmetry": "Bu", "allowed_in": "neither Raman nor infrared", "gruneisen_parameter": 2.59, "slope_cm-1_per_GPa": 2.3, "kinetic_energy_and_motion": "Ni 100%"}, {"frequency_cm-1": 239, "symmetry": "Eg", "allowed_in": "Raman", "gruneisen_parameter": 1.98, "slope_cm-1_per_GPa": 1.9, "kinetic_energy_and_motion": "Ni 100%"}, {"frequency_cm-1": 247, "symmetry": "Eu", "allowed_in": "infrared", "gruneisen_parameter": 2.45, "slope_cm-1_per_GPa": 2.4, "kinetic_energy_and_motion": "Ni 76%, Mo 24%"}, {"frequency_cm-1": 261, "symmetry": "Bg", "allowed_in": "Raman", "gruneisen_parameter": 2.13, "slope_cm-1_per_GPa": 2.2, "kinetic_energy_and_motion": "Ni 100%"}, {"frequency_cm-1": 261, "symmetry": "Ag", "allowed_in": "Raman", "gruneisen_parameter": 2.42, "slope_cm-1_per_GPa": 2.5, "kinetic_energy_and_motion": "Ni 100%"}], "bulk_modulus_GPa": 248, "percent_change_of_axes_for_1_percent_of_volume": {"a": 0.34, "c": 0.31}}, "ground_state": {"method": "r²SCAN", "program": "dft", "energy_above_hull_meV_per_atom": 6, "magnetic_order": "none"}, "notes_on_the_results": {"notes": ["If it's really a metal, free electrons largely hide the infrared lines.", "A separate calculation of its harmonic spectrum, by frozen waves, found no imaginary mode at its own wavevectors."]}, "run_times": {"this_property": ["r²SCAN relaxation in a fixed cell, 5 runs (5 atoms, 1,440 k-points): from 6 s to 9 s (both of those: 3 steps) on 16 vCPUs (AMD EPYC), summing to 37 s.", "r²SCAN DFPT Γ-point phonons with their ground state, 3 runs (5 atoms, 1,440 k-points): 4.1 to 5.5 min each on 16 vCPUs (AMD EPYC), summing to 14 min.", "Together these used 4.0 vCPU-hours."]}}